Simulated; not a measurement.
{"formula": "Ta11Al4", "space_group": "P2/m", "property": "plasma frequency and Fermi velocity", "method": {"name": "r²SCAN", "program": "The DFT code and BoltzTraP2 26.3.1", "known_error": "In our tests on 28 metals, its plasma frequencies missed the measured ones by 13% in the median and were mostly too high, most of all in the magnets Fe and FeSn, at 1.7 and 2.6 times the measured."}, "notes": ["BoltzTraP2 interpolated the bands from 6290 irreducible k-points. The sums over the Fermi surface are at 300 K, without spin–orbit coupling. The plasma frequency is Drude's, unscreened. All electrons are taken to have one mean free path λ, which isn't calculated. Correlations that make electrons heavier are left out."], "structure": {"cell": {"a": 9.972, "b": 5.182, "c": 10.051, "beta": 90.41}, "sites": [["Ta", "2m", 0.1282, 0, 0.4638], ["Ta", "2m", 0.2587, 0, 0.9343], ["Ta", "2m", 0.3967, 0, 0.397], ["Ta", "2m", 0.4637, 0, 0.1299], ["Ta", "2n", 0.036, 0.5, 0.6265], ["Ta", "2n", 0.1031, 0.5, 0.8974], ["Ta", "2n", 0.3712, 0.5, 0.963], ["Ta", "4o", 0.181, 0.2503, 0.1845], ["Ta", "4o", 0.3184, 0.2463, 0.6793], ["Al", "1a", 0, 0, 0], ["Al", "1h", 0.5, 0.5, 0.5], ["Al", "2m", 0.0667, 0, 0.736], ["Al", "2n", 0.2374, 0.5, 0.4349], ["Al", "2n", 0.4326, 0.5, 0.2399]], "relaxed_in": "r²SCAN", "starting_structure": "a calculated one from the Materials Project"}, "values": {"plasma_frequency_eV": 1.87, "rms_fermi_velocity_1e5_m_per_s": 1.91, "resistivity_times_mean_free_path_1e-16_ohm_m2": 29.1, "lowest_plasma_frequency_eV": 1.76, "highest_plasma_frequency_eV": 1.95, "resistivity_times_mean_free_path_along_best_axis_1e-16_ohm_m2": 27.9, "resistivity_times_mean_free_path_along_worst_axis_1e-16_ohm_m2": 30.7}, "ground_state": {"method": "r²SCAN", "program": "dft", "energy_above_hull_meV_per_atom": 26, "magnetic_order": "none"}, "notes_on_the_results": {"notes": ["The plasma frequency is 1.95 eV along b, 1.88 at 21° from the normal to the ab plane and 1.76 at 21° from a, with a root mean square of 1.87. On their own k-mesh, these sums have 0.63 states per eV and atom at the Fermi level.", "The resistivity times λ is 27.9 × 10⁻¹⁶ Ω m² at 18° from [101], 28.8 along b and 30.7 at 19° from [10−1], with a harmonic mean of 29.1."]}, "run_times": {"this_property": ["r²SCAN single point with band energies, 24 runs (30 atoms, 80 k-points): from 36 s (bands at 300 k-points) to 4.3 min (bands at 629 k-points) on 16 vCPUs, summing to 46 min.", "BoltzTraP2, band interpolation and Boltzmann transport, 5 runs (30 atoms, 17 bands): from 2 s (52 irreducible k-points) to 21 s (2,210 irreducible k-points) on 4 vCPUs (AMD EPYC), summing to 34 s.", "BoltzTraP2, band interpolation and Boltzmann transport (30 atoms, 17 bands, 6,290 irreducible k-points): 1.9 min on 32 vCPUs (AMD EPYC).", "Together these used 13 vCPU-hours."]}}